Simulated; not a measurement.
{"formula": "Rb2NdSmS4", "space_group": "P2/m", "property": "relaxed structure and formation energy", "method": {"name": "r²SCAN+rVV10", "program": "our DFT code"}, "notes": ["A learned potential took the relaxation's first steps, and DFT finished it. No distortion of lower symmetry was looked for, except any that an order of spins or orbitals brings, so the crystal may be unstable against one.", "The hull is built from a list of measured and predicted phases of these elements, in the same method. Most of those were relaxed by a learned potential and then loosely by DFT, which in a few left the potential's cell as it was.", "A label such as Rb1 counts that element's sites, in the structure's order.", "The formation energy is relative to bcc Rb, double hcp Nd, rhombohedral Sm and orthorhombic S₈.", "Our list of phases has no other structure of this formula, so none was compared.", "Nd and Sm are calculated as trivalent, with their 4f electrons held in the core, so those moments and levels are left out. Their PAW files are pslibrary's, regenerated with an added f projector that was set by agreement with VASP.", "Holding 4f in the core leaves false steps in formation energy from one lanthanide to the next. The energy above the hull mostly cancels these steps. A frozen 4f shell overstates the lanthanides' contraction. In our r²SCAN tests against measured cells, insulators' volumes were typically 2% too large with Pr or Nd and 1 to 2% too small with Dy to Tm, against 0.5% too large with Y, La or Lu. Sm's empty 4f level may really lie below the conduction band, and narrow the gap.", "The gap in r²SCAN+rVV10 is usually too narrow, unless a real 4f level lies inside it."], "values": {"formation_energy_eV_per_atom": -2.143, "energy_above_hull_meV_per_atom": 1, "band_gap_eV": 2.53, "gap_is_direct": true, "least_direct_gap_eV": 2.53, "density_g_per_cm3": 4.31, "volume_Å3_per_atom": 28.62, "magnetic_order_without_4f_moments": "none", "dimensions_of_bonding": 3, "is_polar": false, "nearest_neighbours_Å": {"Sm–S": 2.83, "Nd–S": 2.85, "Rb–S": 3.31}, "neighbours": {"Rb1": "6 S at 3.34 Å [RbS₆ octahedron, angles 77 to 103°]", "Rb2": "6 S at 3.31 Å [RbS₆ octahedron, angles 77 to 103°]", "Nd": "6 S (4 at 2.85 and 2 at 2.86 Å) [NdS₆ octahedron, angles 85 to 95°]", "Sm": "6 S at 2.83 Å [SmS₆ octahedron, angles 85 to 95°]", "S1": "1 Sm at 2.83 Å, 2 Nd at 2.85 Å and 3 Rb (2 at 3.31 and 1 at 3.34 Å)", "S2": "2 Sm at 2.83 Å, 1 Nd at 2.86 Å and 3 Rb (1 at 3.31 and 2 at 3.34 Å)"}, "lowest_mixture_of_other_formulas": [{"formula": "RbNdS2", "space_group": "R-3m", "share_of_atoms": 0.5, "formation_energy_eV_per_atom": -2.133, "structure_is_from": "the Materials Project"}, {"formula": "RbSmS2", "space_group": "R-3m", "share_of_atoms": 0.5, "formation_energy_eV_per_atom": -2.156, "structure_is_from": "the Materials Project"}], "energy_above_that_mixture_meV_per_atom": 1}, "structure": {"cell": {"a": 7.21, "b": 4.163, "c": 7.998, "beta": 107.49}, "sites": [["Rb", "1a", 0, 0, 0], ["Rb", "1e", 0.5, 0.5, 0], ["Nd", "1f", 0, 0.5, 0.5], ["Sm", "1g", 0.5, 0, 0.5], ["S", "2m", 0.2363, 0, 0.6995], ["S", "2n", 0.2703, 0.5, 0.3018]], "relaxed_in": "r²SCAN+rVV10", "before_relaxation": {"source": "a calculated one from the Alexandria database", "space_group": "P2/m", "cell": {"a": 7.272, "b": 4.198, "c": 8.088, "beta": 107.43}, "sites": [["Rb", "1a", 0, 0, 0], ["Rb", "1e", 0.5, 0.5, 0], ["Nd", "1f", 0, 0.5, 0.5], ["Sm", "1g", 0.5, 0, 0.5], ["S", "2m", 0.235, 0, 0.697], ["S", "2n", 0.2708, 0.5, 0.3041]]}}, "notes_on_the_results": {"notes": ["Through its 6 S, Nd shares edges with 2 Nd and 4 Sm. Through its 6 S, Sm shares edges with 4 Nd and 2 Sm. That count leaves out Rb.", "No moments survive from a start with parallel spins.", "The band gap is direct, at Γ. The conduction bands are as low at the zone-boundary point k = (0.5, 0.5, −0.5), to within 0.01 eV. Here k is in the reciprocal axes of the conventional cell."], "on_the_method": {"known_error": "On compounds with a large volume per atom in our tests, it missed measured formation enthalpies by 0.06 eV per atom and volumes by 1.7% on average. Its competing phases and elements may have used any of our builds. Put on one zero, their energies agreed within 0.13 meV per atom in nine of ten, but about one magnetic run in fifty ended in another state."}}, "run_times": {"relaxation_and_ground_state": ["The learned potential PET-OMat, first guess at the structure, which DFT may not use (8 atoms): 11 s on 4 vCPUs (AMD EPYC).", "Our DFT code, r²SCAN+rVV10 single point, 2 runs (8 atoms): 15 s (168 k-points) and 16 s (48 k-points, spin-polarised) on 4 vCPUs (Intel Xeon).", "Our DFT code, r²SCAN+rVV10 relaxation (8 atoms, 48 k-points, 4 steps): 16 s on 4 vCPUs (Intel Xeon).", "Our DFT code, r²SCAN+rVV10 single point with band energies (8 atoms, 48 k-points, bands at 96 k-points): 9 s on 16 vCPUs (Intel Xeon).", "Our DFT code, r²SCAN+rVV10 single point with band energies (8 atoms, 48 k-points, bands at 21 k-points): 10 s on 4 vCPUs (Intel Xeon).", "Together these used 6.9 vCPU-minutes."]}}